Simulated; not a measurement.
{"formula": "Ba2NiAsN", "space_group": "P4/mmm", "property": "band gap", "method": {"name": "HSE06, without phonons or spin–orbit coupling", "program": "dft", "known_error": "In our tests HSE06 left no gap in two magnets that are measured to have one of about 1 eV or more."}, "notes": ["The calculation keeps the crystal's symmetry, so it could miss a gap that needs orbitals or charges to order, or atoms to pair."], "caution": "The crystal's structure or ground state is in some doubt; see the notes after the results.", "values": {"band_gap_eV": 0.0, "sizes_of_the_largest_moments_within_atomic_spheres_μB": {"Ni": 0.21}}, "structure": {"cell": {"a": 5.861, "c": 3.505}, "sites": [["Ba", "2e", 0, 0.5, 0.5], ["Ni", "1a", 0, 0, 0], ["As", "1c", 0.5, 0.5, 0], ["N", "1b", 0, 0, 0.5]], "relaxed_in": "r²SCAN", "starting_structure": "a calculated one from the Alexandria database"}, "ground_state": {"method": "r²SCAN", "program": "dft", "energy_above_hull_meV_per_atom": 73, "band_gap_eV": 0.0, "magnetic_order": "ferromagnetic", "kind_of_order_is_decided_in_this_method": false}, "notes_on_the_results": {"notes": ["Neither spin has a gap at the Fermi level in HSE06.", "The remaining notes are on the crystal's structure and ground state.", "DFT often gives a metal weak moments that the real one lacks, so this one's may not be real."]}, "run_times": {"this_property": ["HSE06 single point with band energies (5 atoms, 128 k-points, bands at 4 k-points, spin-polarised): 28 s on 16 vCPUs (AMD EPYC).", "PBEsol+U single point (5 atoms, 36 k-points, spin-polarised): 7 s on 4 vCPUs (AMD EPYC).", "HSE06 single point (5 atoms, 128 k-points, spin-polarised): 14 s on 16 vCPUs (AMD EPYC).", "Together these used 12 vCPU-minutes."]}}